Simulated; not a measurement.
{"material": "a (110) superlattice of perovskite SrZrO₃ and BaZrO₃, with 1 and 1 planes of cations in turn, stress-free", "wanted": "its permittivity, soft modes and gap, as a capacitor's dielectric", "series": ["a (hkl) superlattice of perovskite SrZrO₃ and BaZrO₃, with 1 and 1 planes of cations in turn, stress-free: the layers' plane changes"], "method": "Plane-wave PAW DFT in VASP 6.6.1 (a patched build, r10 and r13), at 0 K and without spin, in a neutral periodic cell, Sr₄Ba₄Zr₈O₂₄. It has a cutoff of 600 eV, mostly the GW potentials, a correction for Pulay stress, and 8 k-points, moved a quarter of a step off Γ. The learned potential PET-MAD searched for distortions from 34 shaken starts, and PBEsol relaxed its lowest 3 minima and went on from the lowest. Each functional relaxed the atoms and the lattice itself, and went on downhill wherever a vibration at Γ was unstable, alone or with a strain, whose stiffness was taken from the learned potential. So only distortions with this cell's period were tried. Force constants are by central differences: along all 117 directions in PBEsol, and along the soft and polar ones (22 in r²SCAN+rVV10 and 23 in the LDA) in the others, with PBEsol's between the rest. Optical permittivities and Born charges are by perturbation theory, which VASP doesn't have for meta-GGAs. So each permittivity that is labelled r²SCAN+rVV10 has that functional's structure and forces, but PBEsol's optical part and Born charges on that structure. For fields of 1 MV/cm, the atoms are relaxed at fixed strain under the field's forces on their zero-field Born charges, with the symmetry that the field leaves. Gaps are on a finer mesh through Γ. A hybrid's is for the r²SCAN+rVV10 structure, as PBEsol's gap there plus the hybrid's change from it on a coarse mesh. The dielectric-dependent hybrid is PBE0 with its share of exact exchange set to 1 over PBEsol's mean optical permittivity there. In PBEsol the force constants and the relaxations in a field have a real-space grid twice as fine as the structure's, since the force on Zr is sensitive to it.", "definitions": "Permittivities are relative and at fixed strain, for one domain with classical ions at 0 K, and have no part from moving walls, hopping defects or carriers. a, b and c are the conventional axes of the ideal perovskite structure, as this cell deforms them. Where it shears them, values along a, b and c are along the three perpendicular directions that lie nearest to them. A mean is a third of the trace. A numerical range is for every force constant being 0.1 eV/Å² stiffer or softer, and a permittivity is given as over a value where a direction that carries a dipole is too flat to resolve. The permittivity between two fields is the change in electric displacement over the change in field, each applied to the relaxed cell. An axis's soft mode is the lowest transverse vibration that gives at least a tenth of the ions' permittivity along it, or else the one that gives most. Where several give about a tenth, a slight change in the forces can change which that is. A negative frequency is an imaginary one. A polar distortion is one that allows a polarisation which the ions on their ideal sites wouldn't, and may be only a dopant's off-centring. Shifts are from the nearest ideal sites, less the anions' mean shift. Their polarisation has no part from the electrons, and includes that of the atoms that move around a dopant or vacancy, which isn't ferroelectricity. Space groups hold within 0.012 Å, and coordinations are Hoppe's effective ones. A cell's framework is the bonds of the cations on Zr's sites, up to 1.3 times each one's mean length. The cell counts as its phase while it keeps most of the ideal framework's bonds, gains few others, and keeps roughly its shape, so it may be tilted, distorted, or rebuilt around a dopant.", "known_errors": ["Against measurements, where the first method is judged by marks that were set beforehand. In these checks alone, a cell with any polar distortion counts as having a 1/ε of 0, since none of the measured crystals is ferroelectric.", "1/ε of zirconates, hafnates, scandates and like perovskites at room temperature, in r²SCAN+rVV10, PBEsol and the LDA: 22 values are off by a mean 10%, 13% and 11%, or with signs −2.5%, −8% and −2.3% (mark 20%). That passes.", "1/ε between undoped oxides or their axes, in r²SCAN+rVV10, PBEsol and the LDA: 20 changes are off by 23%, 24% and 26% of their mean size (mark 50%); the sign is right in 20, 20 and 20 of 20 (mark 80%). That passes. Scored again afterwards, with each polar cell's own permittivity: 20 changes are off by 24%, 26% and 26% of their mean size; the sign is right in 20, 19 and 20 of 20.", "The permittivity in a field has no check against measurements for such oxides.", "Undoped oxides' soft modes at room temperature, in r²SCAN+rVV10, PBEsol and the LDA: 11 values are off by a mean 17%, 27% and 15%, or with signs −14%, −27% and −9% (mark 15%). That misses.", "Undoped oxides' lattice constants at room temperature, in r²SCAN+rVV10, PBEsol and the LDA: 12 values are off by a mean 0.2%, 0.3% and 1.2%, or with signs −0.2%, −0.3% and −1.2% (mark 0.5%). That passes.", "Undoped oxides' optical permittivity, which for the first method is PBEsol's on its structure, in r²SCAN+rVV10, PBEsol and the LDA: 7 values are off by a mean 15%, 16% and 15%, or with signs 15%, 16% and 15% (mark 10%). That misses.", "Undoped oxides' gaps, mostly optical ones, in HSE06, the dielectric-dependent hybrid, r²SCAN+rVV10, PBEsol and the LDA: 18 values are off by a mean 8%, 6%, 29%, 42% and 40%, or with signs −2.6%, 3.0%, −29%, −42% and −40% (mark 10%); 11 changes are off by 38%, 20%, 38%, 48% and 43% of their mean size (mark 50%); the sign is right in 10, 11, 10, 9 and 10 of 11 (mark 80%). That passes.", "No superlattice has a check against measurements.", "A ferroelectric cell's permittivity is that of one frozen domain. So a dopant or strain that makes it more polar can lower it here, and yet raise it at room temperature, by bringing the Curie point nearer. No such permittivity has a check against measurements.", "A finer k-mesh moved a soft mode's force constant by up to 0.1 eV/Å² in rutile, anatase and SrTiO₃, which is about 3% of a permittivity of 100, and 30% of one of 1,000. Equivalent axes can differ by as much. Four cases were repeated whole on finer meshes, which moved their gaps by under 1%.", "In the first 63 repeats in Quantum ESPRESSO, with other potentials, PBEsol's 1/ε differed by a median 3%. Soft crystals differed more: KTaO₃'s permittivity was about 330 here and 2,500 there, and BaO's 109 and 75.", "The learned potential slightly favours polar forms. Of the first 135 cells that were searched again from another seed, two ended lower, by 1 and 4 meV per formula unit. "], "doubts": ["Some of these results are doubtful; see the notes after them."], "static_permittivity_normal_to_the_layers": {"r²SCAN+rVV10": 41.7, "PBEsol": 47.6, "LDA": 42.0}, "static_permittivity_along_a_b_c": {"r²SCAN+rVV10": [41.7, 41.7, 127], "PBEsol": [47.6, 47.6, "over 290"], "LDA": [42.0, 42.0, 118]}, "mean_static_permittivity": {"r²SCAN+rVV10": 70.2, "PBEsol": "over 130", "LDA": 67.5}, "optical_permittivity_along_a_b_c": {"PBEsol on the r²SCAN+rVV10 structure": [4.81, 4.81, 4.83], "PBEsol": [4.81, 4.81, 4.84], "LDA": [4.8, 4.8, 4.83]}, "normal to the layers": {"static_permittivity's_numerical_range": {"r²SCAN+rVV10": [40.4, 43.2], "PBEsol": [45.7, 49.8], "LDA": [40.4, 44.0]}, "permittivity_between_fields_of_±1_MV_per_cm": {"r²SCAN+rVV10": 41.7, "PBEsol": 47.5, "LDA": 42.1}, "polarisation_gained_in_each_field_uC_per_cm2": {"r²SCAN+rVV10": [3.6, 3.6], "PBEsol": [4.12, 4.12], "LDA": [3.64, 3.64]}, "energy_stored_in_each_field_J_per_cm3": {"r²SCAN+rVV10": [1.8, 1.8], "PBEsol": [2.05, 2.05], "LDA": [1.83, 1.83]}}, "soft_mode_along_a_b_c_per_cm": {"r²SCAN+rVV10": [137, 137, 29], "PBEsol": [117, 117, -8], "LDA": [137, 137, 30]}, "its_share_of_the_ions'_permittivity": {"r²SCAN+rVV10": [0.21, 0.21, 0.75], "PBEsol": [0.16, 0.16, 0.98], "LDA": [0.21, 0.21, 0.74]}, "the_cell's_lowest_and_highest_optical_vibration_per_cm": {"PBEsol": [-8, 780]}, "gap_eV": {"r²SCAN+rVV10": 3.94, "PBEsol": 3.42, "LDA": 3.45, "HSE06": 4.97, "dielectric-dependent hybrid": 5.33}, "dielectric-dependent_hybrid's_share_of_exact_exchange": 0.208, "space_group": {"r²SCAN+rVV10": "P4_2/nmc", "PBEsol": "P4_2/nmc", "LDA": "P4_2mc, with a polar distortion"}, "a_b_c_A": {"r²SCAN+rVV10": [4.151, 4.151, 4.147], "PBEsol": [4.135, 4.135, 4.138], "LDA": [4.103, 4.103, 4.106]}, "angles_deg": {"r²SCAN+rVV10": [90.0, 90.0, 90.0], "PBEsol": [90.0, 90.0, 90.0], "LDA": [90.0, 90.0, 90.0]}, "volume_per_formula_unit_A3": {"r²SCAN+rVV10": 71.45, "PBEsol": 70.77, "LDA": 69.11}, "mean_polar_shift_of_Zr_along_a_b_c_A": {"r²SCAN+rVV10": [0.0, 0.0, 0.0], "PBEsol": [0.0, 0.0, 0.0], "LDA": [0.0, 0.0, 0.024]}, "polarisation_of_the_ions'_shifts_by_formal_charges_uC_per_cm2": {"r²SCAN+rVV10": 0.0, "PBEsol": 0.0, "LDA": 4.6}, "mean_angle_at_the_anions_that_join_octahedra_deg": {"r²SCAN+rVV10": 162.5, "PBEsol": 161.4, "LDA": 160.5}, "saddles_that_it_left": {"LDA": ["P4_2/nmc, with a vibration of 21i per cm, for a gain of 0.20 meV per formula unit"]}, "what_explains_them_in_r²SCAN+rVV10": {"by_element": {"Sr": {"mean_bond_A": 2.757, "shortest_bond_A": 2.59, "coordination": 8.5, "largest_shift_A": 0.0, "mean_PBEsol_born_charge_along_a_b_c_e": [2.61, 2.61, 2.56]}, "Ba": {"mean_bond_A": 2.882, "shortest_bond_A": 2.706, "coordination": 10.6, "largest_shift_A": 0.08, "mean_PBEsol_born_charge_along_a_b_c_e": [2.65, 2.65, 2.77]}, "Zr": {"mean_bond_A": 2.099, "shortest_bond_A": 2.095, "coordination": 6.0, "largest_shift_A": 0.0, "mean_PBEsol_born_charge_along_a_b_c_e": [6.03, 6.03, 6.02]}, "O": {"largest_shift_A": 0.34, "mean_PBEsol_born_charge_along_a_b_c_e": [-2.89, -2.89, -2.9]}}, "framework's_bonds": {"ideal": 48, "lost": 0, "new": 0}, "valence_edge": {"over_the_mean_potential_at_the_oxygen_cores_eV": 121.59, "elements'_shares": {"O": 0.97}}, "conduction_edge": {"over_the_mean_potential_at_the_oxygen_cores_eV": 125.52, "elements'_shares": {"Zr": 0.87, "Sr": 0.06}}}, "changes": {"from": "perovskite SrZrO₃, stress-free", "1000 over the mean static permittivity": {"r²SCAN+rVV10": -14.9, "PBEsol": -24.3, "LDA": -15.7, "methods_agree_on_the_sign": "yes", "note": "In PBEsol this change is only an estimate, since a direction in this cell is too flat to resolve. With a force constant of 0.02 eV/Å² there, 1000 over that cell's permittivity is 2.5, but it could be from 0 to 7.8."}, "the gap, in eV": {"r²SCAN+rVV10": -0.36, "PBEsol": -0.34, "LDA": -0.35, "HSE06": -0.38, "dielectric-dependent hybrid": -0.44, "methods_agree_on_the_sign": "yes"}}, "r²SCAN+rVV10_structure": {"cell_A": [[8.301, 0.0, 0.0], [0.0, 8.301, 0.0], [0.0, 0.0, 8.295]], "fractional_positions": {"Sr": "0.0000 0.0000 0.0000; 0.0000 0.0000 0.5000; 0.5000 0.5000 0.0000; 0.5000 0.5000 0.5000", "Ba": "0.0000 0.5000 0.9901; 0.0000 0.5000 0.4901; 0.5000 0.0000 0.0099; 0.5000 0.0000 0.5099", "Zr": "0.2500 0.2500 0.2500; 0.2500 0.2500 0.7500; 0.2500 0.7500 0.2500; 0.2500 0.7500 0.7500; 0.7500 0.2500 0.2500; 0.7500 0.2500 0.7500; 0.7500 0.7500 0.2500; 0.7500 0.7500 0.7500", "O": "0.2778 0.2778 0.0000; 0.0000 0.2755 0.2267; 0.2209 0.0000 0.2206; 0.2222 0.2222 0.5000; 0.0000 0.2209 0.7794; 0.2755 0.0000 0.7733; 0.2778 0.7222 0.0000; 0.0000 0.7245 0.2267; 0.2791 0.5000 0.2794; 0.2222 0.7778 0.5000; 0.0000 0.7791 0.7794; 0.2245 0.5000 0.7267; 0.7222 0.2778 0.0000; 0.5000 0.2245 0.2733; 0.7791 0.0000 0.2206; 0.7778 0.2222 0.5000; 0.5000 0.2791 0.7206; 0.7245 0.0000 0.7733; 0.7222 0.7222 0.0000; 0.5000 0.7755 0.2733; 0.7209 0.5000 0.2794; 0.7778 0.7778 0.5000; 0.5000 0.7209 0.7206; 0.7755 0.5000 0.7267"}}, "notes_on_the_results": {"doubts": ["The cell has a polar distortion in the LDA but not in r²SCAN+rVV10 and PBEsol, so their static permittivities lie on opposite sides of a polar instability.", "In the LDA the cell is polar, so its permittivity may be a frozen ferroelectric's, and far from that at room temperature.", "In PBEsol a vibration is so flat that the space group, and the directions of any tilts or polarisation, aren't settled."]}, "run_times": ["a search with the learned potential PET-MAD, 3 runs (20 to 40 atoms): 70 to 218 s each on 16 vCPUs (AMD EPYC, Intel Xeon).", "PBEsol relaxation in VASP, 4 runs (40 atoms): 362 to 524 s each on 32 vCPUs (AMD EPYC).", "PBEsol forces on displaced atoms in VASP, 4 runs (40 atoms): 1,015 to 2,517 s each on 32 vCPUs (AMD EPYC, Intel Xeon).", "r²SCAN+rVV10 relaxation in VASP (40 atoms): 1,130 s on 32 vCPUs (AMD EPYC).", "PBEsol permittivity and Born charges by perturbation theory in VASP, 2 runs (40 atoms): 1,605 to 1,926 s each on 32 vCPUs (AMD EPYC, Intel Xeon).", "r²SCAN+rVV10 forces on displaced atoms in VASP, 3 runs (40 atoms): 1,206 to 1,314 s each on 32 vCPUs (AMD EPYC).", "LDA relaxation in VASP, 2 runs (40 atoms): 581 to 648 s each on 32 vCPUs (AMD EPYC).", "LDA forces on displaced atoms in VASP, 4 runs (40 atoms): 316 to 1,008 s each on 32 vCPUs (AMD EPYC).", "r²SCAN+rVV10 relaxation under constant forces in VASP (40 atoms): 1,224 s on 32 vCPUs (AMD EPYC).", "r²SCAN+rVV10 levels on a fine mesh in VASP (40 atoms): 670 s on 32 vCPUs (Intel Xeon).", "PBEsol relaxation under constant forces in VASP (40 atoms): 728 s on 32 vCPUs (Intel Xeon).", "PBEsol levels on a fine mesh in VASP, 2 runs (40 atoms): 509 to 797 s each on 32 vCPUs (AMD EPYC, Intel Xeon).", "LDA permittivity and Born charges by perturbation theory in VASP (40 atoms): 1,123 s on 32 vCPUs (AMD EPYC).", "LDA relaxation under constant forces in VASP (40 atoms): 244 s on 32 vCPUs (AMD EPYC).", "LDA levels on a fine mesh in VASP (40 atoms): 578 s on 32 vCPUs (AMD EPYC).", "HSE06 single point in VASP, 3 runs (20 to 40 atoms): 317 to 871 s each on 32 vCPUs (AMD EPYC, Intel Xeon).", "dielectric-dependent hybrid single point in VASP (40 atoms): 803 s on 32 vCPUs (AMD EPYC).", "PBEsol relaxation in VASP, 6 runs (20 atoms): 110 to 1,376 s each on 16 vCPUs (AMD EPYC, Intel Xeon).", "PBEsol forces on displaced atoms in VASP, 3 runs (20 atoms): 511 to 1,087 s each on 16 vCPUs (AMD EPYC, Intel Xeon).", "r²SCAN+rVV10 relaxation in VASP, 3 runs (20 atoms): 866 to 1,271 s each on 16 vCPUs (AMD EPYC, Intel Xeon).", "PBEsol permittivity and Born charges by perturbation theory in VASP, 2 runs (20 atoms): 721 to 784 s each on 16 vCPUs (AMD EPYC).", "r²SCAN+rVV10 forces on displaced atoms in VASP, 4 runs (20 atoms): 717 to 1,099 s each on 16 vCPUs (AMD EPYC, Intel Xeon).", "LDA relaxation in VASP, 2 runs (20 atoms): 265 to 296 s each on 16 vCPUs (AMD EPYC).", "LDA forces on displaced atoms in VASP, 3 runs (20 atoms): 176 to 689 s each on 16 vCPUs (AMD EPYC).", "PBEsol levels on a fine mesh in VASP, 2 runs (20 atoms): 147 to 223 s each on 16 vCPUs (AMD EPYC, Intel Xeon)."]}